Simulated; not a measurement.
{"formula": "LaNiF5", "space_group": "C2/c", "property": "phonon spectrum", "method": {"name": "harmonic phonons by finite displacements in r²SCAN+U", "program": "The DFT code for the forces and phonopy 4.13 for the interpolation, with our own scripts for the force constants and sums", "known_error": "In our tests of r²SCAN on magnetic insulators, mostly with a U, the highest optical frequency at Γ, without any longitudinal shift, was typically 1% from the measured one and at worst 35% (17 crystals), and the entropy, which lacks the spins' part, up to 22% too low (4)."}, "notes": ["The force constants are from frozen waves at 6 distinct wavevectors, on a superlattice that is at least 11 Å across.", "The LO–TO splitting is from Born charges and ε∞ found by perturbation theory with PBEsol+U, on the crystal as relaxed in PBEsol+U, with a U of 6.2 eV on Ni, so the longitudinal modes and the highest frequency are less sure than the rest.", "The optical frequencies at Γ are without the shift of the longitudinal modes.", "The sums over the modes are given whether or not the crystal survives to each temperature, and leave out anharmonicity, thermal expansion and the spins' part.", "An instability between the calculated wavevectors could be missed, as could a weak one to a uniform strain.", "The Debye temperature is that of a Debye spectrum with the same mean frequency, and can lie far from the usual one, which rests on the sound waves.", "The dispersion's lines are in the reciprocal axes of the conventional cell, and run from Γ up to the wave that doubles the primitive cell. A point with * is interpolated, which is least sure for the lowest branches, and can make a real mode imaginary. At ζ = 0 the longitudinal modes have their shift for that direction.", "Wavevectors q are in the reciprocal axes of the conventional cell.", "The remaining notes are on the crystal's structure and ground state.", "In our tests on five chlorides and bromides, the gap in r²SCAN with a U was up to 1.5 eV too narrow. We have tested no fluoride, whose gap may be several eV too narrow.", "r²SCAN+U can choose the wrong magnetic order, or give one to a crystal that really has none."], "values": {"has_imaginary_modes": false, "highest_frequency_cm-1": 593, "optical_frequencies_at_gamma_cm-1": [29, 52, 55, 89, 109, 111, 113, 133, 133, 133, 172, 176, 180, 181, 184, 189, 213, 218, 225, 226, 247, 250, 258, 268, 268, 277, 302, 310, 319, 336, 352, 373, 381, 392, 395, 458, 516, 520, 524], "highest_longitudinal_frequency_at_gamma_cm-1": 593, "frequencies_at_zone_boundary_cm-1": {"q = (1, 0, 0)": [26, 46, 49, 59, 69, 91, 93, 113, 121, 124, 124, 134, 134, 158, 172, 175, 175, 181, 183, 187, 220, 221, 226, 249, 251, 267, 269, 273, 302, 317, 318, 322, 335, 352, 382, 394, 396, 428, 457, 516, 520, 547], "q = (1/2, 1/2, 0)": [34, 57, 59, 63, 79, 85, 96, 103, 115, 118, 128, 139, 139, 149, 156, 163, 168, 177, 186, 207, 220, 226, 239, 252, 259, 260, 270, 274, 276, 302, 313, 329, 329, 361, 372, 411, 415, 423, 456, 517, 537, 543], "q = (0, 0, 1/2)": [45, 45, 61, 61, 73, 73, 92, 92, 108, 108, 124, 124, 146, 146, 184, 184, 195, 195, 199, 199, 212, 212, 241, 241, 255, 255, 264, 264, 307, 307, 313, 313, 363, 363, 386, 386, 393, 393, 515, 515, 526, 526], "q = (1, 0, 1/2)": [55, 55, 73, 73, 88, 88, 115, 115, 117, 117, 129, 129, 134, 134, 165, 165, 179, 179, 191, 191, 204, 204, 251, 251, 256, 256, 289, 289, 296, 296, 315, 315, 356, 356, 369, 369, 415, 415, 485, 485, 546, 546], "q = (1/2, 1/2, 1/2)": [55, 70, 74, 78, 78, 92, 94, 97, 115, 117, 122, 126, 134, 136, 155, 171, 186, 195, 198, 201, 206, 218, 240, 244, 249, 251, 275, 280, 284, 285, 319, 326, 354, 357, 381, 384, 413, 423, 487, 506, 525, 543]}, "dispersion_cm-1": {"(ζ, 0, 0)": {"ζ = 0": [0, 0, 0, 29, 52, 55, 89, 109, 113, 113, 133, 133, 133, 173, 176, 180, 181, 189, 213, 216, 218, 225, 226, 247, 250, 258, 268, 268, 277, 302, 310, 319, 336, 353, 373, 381, 392, 395, 516, 520, 524, 593], "ζ = 1/2*": [25, 32, 35, 64, 65, 73, 97, 105, 112, 119, 128, 129, 135, 162, 173, 179, 181, 190, 194, 195, 217, 224, 224, 248, 264, 269, 269, 277, 278, 303, 314, 318, 338, 352, 375, 388, 396, 436, 460, 501, 537, 578], "ζ = 1": [26, 46, 49, 59, 69, 91, 93, 113, 121, 124, 124, 134, 134, 158, 172, 175, 175, 181, 183, 187, 220, 221, 226, 249, 251, 267, 269, 273, 302, 317, 318, 322, 335, 352, 382, 394, 396, 428, 457, 516, 520, 547]}, "(0, ζ, 0)": {"ζ = 0": [0, 0, 0, 29, 52, 55, 89, 109, 111, 118, 133, 133, 150, 172, 180, 180, 181, 184, 189, 213, 220, 225, 226, 247, 250, 259, 268, 268, 277, 304, 310, 336, 352, 371, 373, 381, 395, 458, 462, 516, 524, 528], "ζ = 1/2*": [42, 57, 61, 70, 73, 77, 88, 111, 114, 121, 129, 130, 139, 150, 155, 167, 172, 179, 200, 200, 212, 214, 239, 244, 254, 258, 262, 275, 299, 303, 313, 319, 353, 372, 372, 383, 411, 457, 461, 505, 516, 543], "ζ = 1": [26, 46, 49, 59, 69, 91, 93, 113, 121, 124, 124, 134, 134, 158, 172, 175, 175, 181, 183, 187, 220, 221, 226, 249, 251, 267, 269, 273, 302, 317, 318, 322, 335, 352, 382, 394, 396, 428, 457, 516, 520, 547]}, "(0, 0, ζ)": {"ζ = 0": [0, 0, 0, 29, 52, 55, 106, 109, 112, 113, 133, 133, 133, 174, 176, 180, 181, 188, 189, 213, 218, 225, 226, 247, 250, 258, 268, 277, 302, 310, 313, 319, 336, 373, 381, 383, 392, 411, 515, 516, 520, 524], "ζ = 1/4*": [29, 36, 40, 50, 62, 62, 90, 106, 109, 121, 126, 128, 130, 168, 180, 182, 186, 190, 195, 207, 212, 222, 230, 250, 251, 256, 263, 273, 303, 309, 313, 316, 347, 371, 382, 385, 391, 404, 515, 515, 523, 525], "ζ = 1/2": [45, 45, 61, 61, 73, 73, 92, 92, 108, 108, 124, 124, 146, 146, 184, 184, 195, 195, 199, 199, 212, 212, 241, 241, 255, 255, 264, 264, 307, 307, 313, 313, 363, 363, 386, 386, 393, 393, 515, 515, 526, 526]}}, "density_of_states": {"bin_width_cm-1": 40, "percent_of_modes": [1, 10, 12, 10, 12, 8, 13, 8, 5, 7, 4, 2, 3, 5, 0]}, "mean_frequency_cm-1": 238, "mean_frequency_by_element_cm-1": {"La": 144, "Ni": 236, "F": 258}, "debye_temperature_of_the_mean_frequency_K": 457, "widest_gap_cm-1": 0, "zero_point_energy_meV_per_atom": 44.3, "vibrational_free_energy_meV_per_atom": {"50 K": 44, "100 K": 41, "200 K": 26, "298 K": 1, "600 K": -114, "1000 K": -325}, "vibrational_entropy_J_per_K_mol_atoms": {"50 K": 2.9, "100 K": 8.8, "200 K": 19.7, "298 K": 27.9, "600 K": 44.2, "1000 K": 56.6}, "isochoric_heat_capacity_J_per_K_mol_atoms": {"50 K": 5.4, "100 K": 12.0, "200 K": 19.1, "298 K": 21.9, "600 K": 24.1, "1000 K": 24.6}, "isochoric_specific_heat_at_298_K_J_per_g_K": 0.523, "mean_on_site_force_constant_N_per_m": {"La": 234, "Ni": 231, "F": 97}, "rms_displacement_along_one_axis_at_298_K_Å": {"La": 0.084, "Ni": 0.085, "F": 0.154}, "rms_displacement_along_one_axis_at_0_K_Å": {"La": 0.034, "Ni": 0.041, "F": 0.073}, "rms_displacement_by_axis_at_298_K_Å": {"La": {"a": 0.08, "b": 0.088, "c": 0.085}, "Ni": {"a": 0.083, "b": 0.083, "c": 0.089}, "F": {"a": 0.153, "b": 0.156, "c": 0.152}}}, "structure": {"cell": {"a": 9.32, "b": 6.682, "c": 7.938, "beta": 115.23}, "sites": [["La", "4e", 0, 0.442, 0.25], ["Ni", "4a", 0, 0, 0], ["F", "4e", 0, 0.0798, 0.25], ["F", "8f", 0.0108, 0.3007, 0.9694], ["F", "8f", 0.2315, 0.022, 0.6181]], "relaxed_in": "r²SCAN+U (U = 2.4 eV on Ni)", "starting_structure": "a calculated one from the Alexandria database"}, "ground_state": {"method": "r²SCAN+U", "program": "dft", "energy_above_hull_meV_per_atom": 108, "magnetic_order": "antiferromagnetic"}, "notes_on_the_results": {"notes": ["The zone's boundary is listed only where a wave doubles the cell. The softest mode there has 56% of its kinetic energy on La, 25% on F and 19% on Ni, and moves the atoms mostly along c. La moves furthest.", "The spectrum has no gap wider than 6 cm⁻¹.", "The forces are those of its calculated antiferromagnetic order at 0 K."]}, "run_times": {"this_property": ["r²SCAN+U single point, 108 runs (spin-polarised): from 13 s (14 atoms, 4×4×4 k-mesh) to 52 s (28 atoms, 32 k-points) on 16 vCPUs (AMD EPYC), summing to 58 min.", "PBEsol+U single point (14 atoms, 48 k-points, spin-polarised): 16 s on 4 vCPUs (AMD EPYC).", "PBEsol+U single point (14 atoms, 192 k-points, spin-polarised): 18 s on 16 vCPUs (AMD EPYC).", "PBEsol+U relaxation (14 atoms, 48 k-points, spin-polarised, 6 steps): 12 s on 16 vCPUs (AMD EPYC).", "PBEsol+U single point with band energies, 2 runs (14 atoms, 192 k-points, spin-polarised): 24 s (bands at 93 k-points) and 25 s (bands at 182 k-points) on 16 vCPUs (AMD EPYC).", "PBEsol+U DFPT permittivity and Born charges with their ground state (14 atoms, 48 k-points, further k-points of its own for the field's response, spin-polarised): 39 s on 16 vCPUs (AMD EPYC).", "phonopy, phonon spectrum and thermal properties from given force constants (14 atoms): 4 s on 4 vCPUs (AMD EPYC).", "phonopy, phonon density of states from given force constants (14 atoms): 3 s on 4 vCPUs (AMD EPYC).", "phonopy, phonon dispersion from given force constants (14 atoms): 2 s on 4 vCPUs (AMD EPYC).", "Together these used 16 vCPU-hours."]}}